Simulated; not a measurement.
{"formula": "Sb2Se2S", "space_group": "R-3m", "property": "barrier to an ion's migration", "of": {"ion": "S", "charge": -2, "mechanism": "vacancy", "path": "the easiest"}, "method": {"name": "r²SCAN+rVV10 in a supercell, on paths from nudged elastic bands in the learned potential PET-MAD", "program": "The DFT code, with UPET 0.3.1 and ASE 3.30 for the paths", "known_error": "For doubly charged ions in crystals without moments we have compared only four barriers with measurements, which plain r²SCAN missed by 0.1 to 0.3 eV, three of them too low."}, "notes": ["The barrier is the least energy, above the lowest form of one isolated vacancy, at which the hops that were found join into an endless path. The energy to make the vacancy, its binding to other defects, and zero-point motion are left out.", "The potential's own figures and the size corrections come from structures that the learned potential PET-MAD relaxed and DFT didn't. The potential was trained on r²SCAN, and has no notion of charge.", "Each energy has its own size correction, for the strain between the defect and its periodic copies, which the potential finds in a cell of 320 atoms.", "The search follows a limited number of forms and hops, and can miss a lower path.", "Fixed settings of the search for hops, unless a run says otherwise: BFGS relaxes the defect's forms to 0.015 eV/Å or for 150 steps, whichever comes first. Each hop is first relaxed halfway along, in up to 5 of the roomiest ways past the atoms in between. Only hops that may bear on a barrier, and a few more, get a band, by one of those ways. Another way gets one only if its middle lies below that band's top, so a lower way can be missed. A band starts with 5 to 9 images between its ends, and has springs of 1 eV/Å² and the improved tangent. FIRE moves it to 0.3 eV/Å or for 25 steps, and then, with its top image climbing and looser limits for the others, to 0.04 eV/Å or for 80 steps. A band that passes a resting place is split there. A top image that hasn't settled is then moved on its own, by BFGS. A hop is given up if its ends relax to other places, if over 0.12 eV/Å is left on its top image, or if an atom jumps over 2.2 Å between images. In a larger cell BFGS relaxes each form and saddle to 0.01 eV/Å or for 110 steps, with a saddle kept from moving along its unstable mode, or along its band if none is found. It counts as lost there if its fastest atom's distance to one of its 4 nearest neighbours changes by over 0.3 Å. Any band still running 120 minutes into the search is stopped, and so is any relaxation at 180 minutes.", "Fixed settings of the denser bands in PET-MAD: up to 12 hops that still have no saddle, and may decide the easiest path or the barrier that was asked for, get such bands from two starts, and keep the lower. Those have 7 to 35 images between their ends, whatever number the run has set, and springs of 5 eV/Å². FIRE moves them whole for up to 250 steps, and only then do their top images climb, by BFGS. They are given up 220 minutes into the search, and in this potential the search's other two limits on time are 180 minutes longer than usual.", "Fixed settings of DFT's correction of a hop: it takes up to 10 quasi-Newton steps, which start from the potential's force constants and move no atom over 0.2 Å. They end once the next is predicted to change the energy by under 0.02 eV, or 0.06 after the last that is allowed, and that change is added. A saddle whose first forces reach 0.15 eV/Å (rms) is also tested by a step off it, if any step is left.", "The values leave out spin–orbit coupling.", "The remaining notes are on the crystal's structure and ground state.", "With spin–orbit coupling a gap in r²SCAN+rVV10 is usually too narrow, so it needn't be nearer the real one than the gap without."], "caution": "Some of these results are doubtful; see the notes after them.", "structure": {"cell": {"a": 3.984, "c": 28.56}, "sites": [["Sb", "6c", 0, 0, 0.395], ["Se", "6c", 0, 0, 0.2169], ["S", "3a", 0, 0, 0]], "relaxed_in": "r²SCAN+rVV10", "starting_structure": "a calculated one from the Alexandria database"}, "values": {"barrier_eV": 0.98, "path_crosses_the_crystal": "in the ab plane", "hops_calculated_in_DFT": [{"between": "two S sites", "length_Å": 3.98, "direction": "along a", "saddle_above_the_lowest_form_eV": 0.98}], "neighbours_of_the_moving_ion": {"at_the_limiting_saddle": "1 Sb at 2.39 Å, 3 more Sb at 3.32 Å and 3 Se at 3.48 to 3.97 Å", "nearest_other_atom_there": "S at 3.38 Å", "nearest_Sb_when_it_is_on_its_lattice_site": "6 at 2.90 Å"}, "size_correction_in_the_barrier_eV": -0.01, "by_the_learned_potential_alone": {"barrier_eV": 1.24, "energies_along_the_limiting_hop_without_size_correction_eV": [0.0, 0.31, 0.98, 1.09, 1.24, 1.11, 1.02, 0.31, 0.0], "limiting_hop_bows_by_Å": 1.1}}, "ground_state": {"method": "r²SCAN+rVV10", "program": "dft", "energy_above_hull_meV_per_atom": 24, "magnetic_order": "none"}, "notes_on_the_results": {"notes": ["The supercell has 80 atoms and repeats every 13.2 Å, with the crystal's lattice held. The vacancy is made by removing S²⁻, against a uniform background charge, so no polaron goes with it. The crystal's gap is too narrow to tell whether the vacancy keeps that charge, or passes some of it to the bands.", "On the potential's vacancy and saddle, r²SCAN+rVV10 found forces of 0.12 eV/Å (rms). Relaxing them in r²SCAN+rVV10 moved atoms by up to 0.13 Å. That took 2 steps for the vacancy and 1 step for the saddle.", "No barrier is given for all three directions, since S's sites don't join up in all three directions by hops of up to 6.3 Å, the longest that the search follows.", "To the potential this lattice is squeezed, with a mean pressure of 0.9 GPa, which can shift its own values.", "In the supercell the potential has 1.24 eV for the saddle that limits its own easiest path, and on the same structures, with no atom moved, a second potential, PET-OMat, has 1.35 eV.", "The remaining notes are on the crystal's structure and ground state.", "Learned potentials relaxed some other structures of this formula and put them higher, and DFT didn't calculate them, so one may still be lower.", "In r²SCAN+rVV10, a gap as narrow as this crystal's is often half the real one, or less."]}, "run_times": {"this_property": ["The learned potential PET-MAD, relaxations and nudged elastic bands for a vacancy's hops, then single points of the smaller cell in PET-OMat (79 atoms, at least 1 path, minima and saddles relaxed again with 319 atoms): 3.0 min on 16 vCPUs (AMD EPYC).", "The learned potential PET-MAD, finite-difference Hessian to precondition DFT's steps, 2 runs (79 atoms): 64 to 65 s each on 4 vCPUs (AMD EPYC).", "r²SCAN+rVV10 single point, 5 runs (79 atoms, 4 k-points, charged cell): 28 to 32 s each on 16 vCPUs (AMD EPYC), summing to 2.5 min.", "Together these used 97 vCPU-minutes."]}}